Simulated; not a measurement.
{"subject": "A step of wet etching: the Ge–S bond of Ge(OH)₃–SGeH₃, attacked in water by H₃PO₄, with 3 further water molecules", "context": "The cluster is a free molecule that stands for one site of sulfur-passivated germanium, with no lattice to hold it. The etchant is met in hot phosphoric acid. Clusters and etchants are crossed systematically, so this needn't be a workable etch, and one step's rate isn't a film's etch rate.", "cluster_smiles": "[OH][Ge:1]([OH])([OH])[S:2][GeH3]", "etchant_smiles": "[OH:3]P(O)(O)=O", "numbered_atoms": "1 is the centre, 2 leaves it, and 3 or an atom like it attacks. Protons on N, O, S and halogens are free to move, so the names are of the starting forms.", "total_charge": 0, "method": {"search": "A learned potential (OrbMol-v2), with a correction for the solvent that we fitted to DFT, searched at random for the complexes, intermediates and saddles, with protons passing directly or by way of the other molecules. It kept only paths on which the named etchant breaks the named bond, though a water may bind the centre too, and which leave the cluster's other bonds whole. So an attack by another of the molecules, on another bond or on a capping group may be faster. Most of that search ran on a quicker network that we taught to copy the potential, which then refined the lowest. All structures are closed shells, so no path by way of radicals, or of the solid's own electrons and holes, was searched.", "structures_and_vibrations": "B3LYP-D4 in PySCF, in a C-PCM continuum of water with SMD's radii (but at least 2 Å for metals), then converged the lowest candidates, followed each saddle downhill to both its ends by relaxations in short steps, and gave the vibrations, by differences of its forces. Its basis is def2-SVP on H to F, and def2-TZVP on heavier atoms without the main groups' f functions, with diffuse functions on N, chalcogens and halogens. Every structure, vibration and energy here is from DFT or beyond. ", "energies": "Final energies are single points by PySCF, in the def2-TZVPD basis with density fitting, in SMD's continuum of water at 25 °C, with SMD18's radii for Br and I and at least 2 Å for each metal. Elements past Kr have def2's scalar-relativistic core potentials, and there is no other relativity, no spin–orbit coupling and no counterpoise correction. The second continuum is C-PCM, with 1.2 times the van der Waals radii (1.32 Å for H, and at least 2.4 Å for metals) and no surface tensions. The values in a vacuum are on the same structures. There most ions with two or more negative charges don't bind their last electrons, which only the basis holds in. CCSD(T) is a composite estimate of its basis limit in a vacuum, with ωB97M-V's solvation energy added: Hartree–Fock in quadruple zeta, MP2's correlation extrapolated from triple and quadruple zeta (both by PySCF), and Psi4's DLPNO-CCSD(T) less its local MP2 in triple zeta, with its normal cut-offs, but for a tight one on pairs and looser ones on triples. The bases are jun-cc-pV(n+d)Z for H, B to F and Al to Cl, cc-pwCVnZ for the d block, and aug-cc-pwCVnZ less its highest diffuse shell for the heavier p block, with core potentials from Cu on. The d block's outer cores and the heavier p block's d shells are correlated, and other cores are frozen. On 14 small reactions of ours, the local approximation was 0.014 eV (0.6% of their mean size) from canonical CCSD(T) on average, and at most 0.04 eV (3%), and bound every complex a little too weakly.", "charges_and_bond_orders": "Charges, Wiberg's bond orders (both in intrinsic atomic orbitals) and frontier levels are ωB97M-V's in SMD. Atoms are numbered by their lines in that point's own structure, and angles are in degrees.", "free_energies": "A free energy adds to each method's energy the zero-point and thermal terms of a rigid rotor and harmonic oscillator, with Grimme's free-rotor entropy for soft modes, at 1 mol/L. Each state is the lowest arrangement that was found for it, with no symmetry number or entropy of conformers, so values are for one bond. Changes of conformer and of hydrogen bonds, the moves of protons away from an intermediate's centre or within the reactants' and products' complexes, and a metal's uptake of water are all taken to be fast.", "barriers_and_rates": "The barrier is the largest rise in free energy along the path, from the separate reactants, their complex, or any intermediate that is reached before that rise's top. B3LYP-D4, with estimated thermal terms, judges which minima off the path are so reached. But where such a minimum seemed deep enough to raise the barrier, and its way in lay within about 30 kJ/mol of that top, ωB97M-V at 25 °C settles it for all methods. Every method's barrier is along the path that is lowest by ωB97M-V, which needn't be its own lowest. Rates are Eyring's, with no tunnelling or recrossing. The continuum is that of pure water at 25 °C at every temperature, which is a rough stand-in for a hot or concentrated bath, and its own entropy is counted in the energy. Bringing molecules together costs a gas's entropy here, so a barrier from the separate reactants probably grows too fast with temperature, by roughly 15 kJ/mol in 100 K, and these rates give no reliable activation energy."}, "known_errors": "These calculations missed their check against measurements, in every method. On 31 measured rates of molecules in water, ωB97M-V's barriers are 13 kJ/mol (17%) off on average, which is over a hundredfold in rate. It orders 49 of 53 clearly different pairs of molecules' rates rightly, but its differences are about as far off as the measured ones are large. Against 19 etch rates of Si, Ge and their compounds, each taken as one site's barrier, it's 27 kJ/mol (30%) off, and orders only 16 of 21 clear pairs rightly, so it doesn't predict selectivities. Its 22 activation energies are 30 kJ/mol (51%) too low on average. No molecule tested an oxidation, fluoride's attack on Si, or any bond of Si or Ge but Si–O, and nothing tested HfO₂, ZrO₂, a low-k film or any III–V compound but AlN. In our own tests, three new searches in place of the one, with an earlier and less thorough way of following them up, moved 102 barriers by 4 kJ/mol (6%) on average, 13 of them by over 10, and by at most 26. Converging and vibrating the structures again in a triple-zeta basis on every atom moved 21 smaller cases' barriers by 1.2 kJ/mol (1.4%) on average, and by at most 4. The forces leave out the grid's response. Adding it, on a finer grid, moved 34 structures' free energies by 0.3 kJ/mol on average (0.4% of a typical barrier), and by at most 3.", "separate_reactants": {"about": "The zero of every level is the cluster alone at 1 mol/L, and the etchant together with its waters at 1 mol/L, each in the continuum.", "cluster": {"centre": "Ge2", "centre's_charge": 1.52, "centre's_neighbours": [{"atoms": "Ge2–S5", "group": "S(Ge), which leaves", "length_ang": 2.2, "bond_order": 0.97, "charge": -0.47, "hydrogen_bonds_accepted": 0}, {"atoms": "Ge2–O1", "group": "OH", "length_ang": 1.785, "bond_order": 0.76, "charge": -0.87, "hydrogen_bonds_accepted": 0, "angle_from_the_leaving_atom": 116}, {"atoms": "Ge2–O3", "group": "OH", "length_ang": 1.785, "bond_order": 0.76, "charge": -0.87, "hydrogen_bonds_accepted": 0, "angle_from_the_leaving_atom": 117}, {"atoms": "Ge2–O4", "group": "OH", "length_ang": 1.79, "bond_order": 0.77, "charge": -0.87, "hydrogen_bonds_accepted": 0, "angle_from_the_leaving_atom": 103}], "highest_filled_eV": -9.666, "lowest_empty_eV": 0.459}, "etchant_with_its_waters": {"molecules": "H₃PO₄ + 3 H₂O", "highest_filled_eV": -11.023, "imaginary_modes_counted_as_real_per_cm": ["14i"]}}, "mechanism": "associative: the centre takes a new group, and the bond breaks afterwards", "lowest_path_found": [{"point": "the reactants' complex", "molecules": "Ge₂H₆SO₃ + H₃PO₄ + 3 H₂O", "free_energy_at_25_C_kJ_per_mol": {"ωB97M-V": 20.8, "PBE0-D3(BJ)": 12.2, "r²SCAN-D4": 13.6, "LC-ωPBE-D3(BJ)": 19.6, "ωB97M-V in C-PCM": 24.3}, "energy_without_thermal_terms_by_ωB97M-V_kJ_per_mol": -48.6, "centre": "Ge2", "centre's_charge": 1.52, "centre's_neighbours": [{"atoms": "Ge2–S5", "group": "S(Ge), which leaves", "length_ang": 2.208, "bond_order": 0.96, "charge": -0.45, "hydrogen_bonds_accepted": 1}, {"atoms": "Ge2–O1", "group": "OH", "length_ang": 1.789, "bond_order": 0.75, "charge": -0.85, "hydrogen_bonds_accepted": 1, "angle_from_the_leaving_atom": 112}, {"atoms": "Ge2–O3", "group": "OH", "length_ang": 1.78, "bond_order": 0.78, "charge": -0.86, "hydrogen_bonds_accepted": 0, "angle_from_the_leaving_atom": 116}, {"atoms": "Ge2–O4", "group": "OH", "length_ang": 1.787, "bond_order": 0.74, "charge": -0.83, "hydrogen_bonds_accepted": 1, "angle_from_the_leaving_atom": 109}]}, {"point": "saddle 1", "what": "Between the two ends of its descents, Ge2–O11 forms and H21 moves from O13 to O4.", "unstable_mode_per_cm": "55i", "that_mode_mostly_changes": ["Ge2–O11"], "free_energy_at_25_C_kJ_per_mol": {"ωB97M-V": 66.0, "PBE0-D3(BJ)": 60.7, "r²SCAN-D4": 54.4, "LC-ωPBE-D3(BJ)": 66.9, "ωB97M-V in C-PCM": 75.6}, "energy_without_thermal_terms_by_ωB97M-V_kJ_per_mol": -8.8, "centre": "Ge2", "centre's_charge": 1.48, "centre's_neighbours": [{"atoms": "Ge2–S5", "group": "S(Ge), which leaves", "length_ang": 2.207, "bond_order": 0.98, "charge": -0.46, "hydrogen_bonds_accepted": 0}, {"atoms": "Ge2–O1", "group": "OH", "length_ang": 1.783, "bond_order": 0.76, "charge": -0.84, "hydrogen_bonds_accepted": 1, "angle_from_the_leaving_atom": 119}, {"atoms": "Ge2–O3", "group": "OH", "length_ang": 1.789, "bond_order": 0.76, "charge": -0.88, "hydrogen_bonds_accepted": 0, "angle_from_the_leaving_atom": 119}, {"atoms": "Ge2–O4", "group": "OH", "length_ang": 1.845, "bond_order": 0.64, "charge": -0.8, "hydrogen_bonds_accepted": 1, "angle_from_the_leaving_atom": 103}, {"atoms": "Ge2–O11", "group": "O(P)", "length_ang": 2.616, "bond_order": 0.12, "charge": -1.05, "hydrogen_bonds_accepted": 0, "angle_from_the_leaving_atom": 89}], "other_changing_bonds": [{"atoms": "O4–H21", "length_ang": 1.457, "bond_order": 0.23}, {"atoms": "O13–H21", "length_ang": 1.056, "bond_order": 0.6}]}, {"point": "intermediate 1", "what": "an adduct", "molecules": "Ge₂H₉PSO₇ + 3 H₂O", "free_energy_at_25_C_kJ_per_mol": {"ωB97M-V": 22.5, "PBE0-D3(BJ)": 26.2, "r²SCAN-D4": 21.1, "LC-ωPBE-D3(BJ)": 27.5, "ωB97M-V in C-PCM": 20.8}, "energy_without_thermal_terms_by_ωB97M-V_kJ_per_mol": -53.7, "centre": "Ge2", "centre's_charge": 1.48, "centre's_neighbours": [{"atoms": "Ge2–S5", "group": "S(Ge), which leaves", "length_ang": 2.214, "bond_order": 0.95, "charge": -0.46, "hydrogen_bonds_accepted": 0}, {"atoms": "Ge2–O1", "group": "OH", "length_ang": 1.786, "bond_order": 0.77, "charge": -0.88, "hydrogen_bonds_accepted": 0, "angle_from_the_leaving_atom": 120}, {"atoms": "Ge2–O3", "group": "OH₂", "length_ang": 2.229, "bond_order": 0.26, "charge": -0.69, "hydrogen_bonds_accepted": 0, "angle_from_the_leaving_atom": 85}, {"atoms": "Ge2–O4", "group": "OH", "length_ang": 1.784, "bond_order": 0.77, "charge": -0.88, "hydrogen_bonds_accepted": 0, "angle_from_the_leaving_atom": 119}, {"atoms": "Ge2–O7", "group": "O(P)", "length_ang": 1.914, "bond_order": 0.51, "charge": -0.95, "hydrogen_bonds_accepted": 1, "angle_from_the_leaving_atom": 97}]}, {"point": "saddle 2", "what": "Between the two ends of its descents, Ge2–S5 breaks and H26 moves from O1 to O13.", "unstable_mode_per_cm": "68i", "that_mode_mostly_changes": ["Ge2–S5"], "free_energy_at_25_C_kJ_per_mol": {"ωB97M-V": 85.2, "PBE0-D3(BJ)": 73.9, "r²SCAN-D4": 70.0, "LC-ωPBE-D3(BJ)": 82.3, "ωB97M-V in C-PCM": 84.3}, "energy_without_thermal_terms_by_ωB97M-V_kJ_per_mol": 20.5, "centre": "Ge2", "centre's_charge": 1.76, "centre's_neighbours": [{"atoms": "Ge2–S5", "group": "S(Ge), which leaves", "length_ang": 3.205, "bond_order": 0.14, "charge": -0.81, "hydrogen_bonds_accepted": 2}, {"atoms": "Ge2–O1", "group": "OH", "length_ang": 1.798, "bond_order": 0.71, "charge": -0.81, "hydrogen_bonds_accepted": 1, "angle_from_the_leaving_atom": 171}, {"atoms": "Ge2–O3", "group": "OH", "length_ang": 1.765, "bond_order": 0.8, "charge": -0.84, "hydrogen_bonds_accepted": 0, "angle_from_the_leaving_atom": 78}, {"atoms": "Ge2–O4", "group": "OH", "length_ang": 1.762, "bond_order": 0.82, "charge": -0.85, "hydrogen_bonds_accepted": 0, "angle_from_the_leaving_atom": 71}, {"atoms": "Ge2–O11", "group": "O(P)", "length_ang": 1.806, "bond_order": 0.63, "charge": -0.94, "hydrogen_bonds_accepted": 0, "angle_from_the_leaving_atom": 85}], "other_changing_bonds": [{"atoms": "O1–H26", "length_ang": 1.549, "bond_order": 0.17}, {"atoms": "O13–H26", "length_ang": 1.024, "bond_order": 0.65}]}, {"point": "the products' complex", "molecules": "GeH₅PO₇ + GeH₄S + 3 H₂O", "free_energy_at_25_C_kJ_per_mol": {"ωB97M-V": 34.2, "PBE0-D3(BJ)": 34.7, "r²SCAN-D4": 30.5, "LC-ωPBE-D3(BJ)": 32.3, "ωB97M-V in C-PCM": 30.1}, "energy_without_thermal_terms_by_ωB97M-V_kJ_per_mol": -27.2, "centre": "Ge2", "centre's_charge": 1.8, "centre's_neighbours": [{"atoms": "Ge2–S5", "group": "SH(Ge), which leaves", "length_ang": 4.046, "bond_order": 0, "charge": -0.35, "hydrogen_bonds_accepted": 1}, {"atoms": "Ge2–O1", "group": "OH", "length_ang": 1.777, "bond_order": 0.76, "charge": -0.83, "hydrogen_bonds_accepted": 1}, {"atoms": "Ge2–O3", "group": "OH", "length_ang": 1.757, "bond_order": 0.82, "charge": -0.86, "hydrogen_bonds_accepted": 0}, {"atoms": "Ge2–O4", "group": "OH", "length_ang": 1.755, "bond_order": 0.84, "charge": -0.87, "hydrogen_bonds_accepted": 0}, {"atoms": "Ge2–O11", "group": "O(P)", "length_ang": 1.801, "bond_order": 0.65, "charge": -0.94, "hydrogen_bonds_accepted": 0}]}], "barrier": {"at_25_C_kJ_per_mol": {"ωB97M-V": 85.2, "PBE0-D3(BJ)": 73.9, "r²SCAN-D4": 70.0, "LC-ωPBE-D3(BJ)": 82.3, "ωB97M-V in C-PCM": 84.3}, "range_over_the_methods_kJ_per_mol": 15.2, "that_range_as_percent_of_ωB97M-V's_barrier": 18, "by_ωB97M-V_it_runs": "from the separate reactants to saddle 2", "its_parts_by_ωB97M-V_kJ_per_mol": {"energy_in_a_vacuum": -56.6, "the_continuum": 77.2, "zero_point_energy": 2.8, "thermal_enthalpy": -4.5, "minus_T_times_entropy": 66.4}, "the_same_rise_by_the_structures'_B3LYP-D4_kJ_per_mol": 89.3}, "rates": [{"celsius": 25, "barrier_by_ωB97M-V_kJ_per_mol": 85.2, "log10_of_the_rate_per_second_with_1_mol_per_L_of_etchant": {"ωB97M-V": -2.1, "PBE0-D3(BJ)": -0.2, "r²SCAN-D4": 0.5, "LC-ωPBE-D3(BJ)": -1.6, "ωB97M-V in C-PCM": -2.0}, "log10_of_the_dilute_rate_constant_from_the_separate_reactants_by_ωB97M-V_L_per_mol_s": -2.1}, {"celsius": 80, "barrier_by_ωB97M-V_kJ_per_mol": 97.9, "log10_of_the_rate_per_second_with_1_mol_per_L_of_etchant": {"ωB97M-V": -1.6, "PBE0-D3(BJ)": 0.1, "r²SCAN-D4": 0.6, "LC-ωPBE-D3(BJ)": -1.2, "ωB97M-V in C-PCM": -1.5}}, {"celsius": 160, "barrier_by_ωB97M-V_kJ_per_mol": 116.4, "log10_of_the_rate_per_second_with_1_mol_per_L_of_etchant": {"ωB97M-V": -1.1, "PBE0-D3(BJ)": 0.3, "r²SCAN-D4": 0.8, "LC-ωPBE-D3(BJ)": -0.7, "ωB97M-V in C-PCM": -1.0}}], "another_path": {"mechanism": "associative: the centre takes a new group, and the bond breaks afterwards", "points": ["the reactants' complex", {"point": "saddle 3", "what": "Between the two ends of its descents, Ge2–O10 forms.", "unstable_mode_per_cm": "80i", "that_mode_mostly_changes": ["Ge2–O10"], "free_energy_at_25_C_kJ_per_mol": {"ωB97M-V": 51.8, "PBE0-D3(BJ)": 48.5, "r²SCAN-D4": 43.8, "LC-ωPBE-D3(BJ)": 53.2, "ωB97M-V in C-PCM": 48.5}, "energy_without_thermal_terms_by_ωB97M-V_kJ_per_mol": -28.7, "centre": "Ge2", "centre's_charge": 1.49, "centre's_neighbours": [{"atoms": "Ge2–S5", "group": "S(Ge), which leaves", "length_ang": 2.203, "bond_order": 0.99, "charge": -0.45, "hydrogen_bonds_accepted": 0}, {"atoms": "Ge2–O1", "group": "OH", "length_ang": 1.819, "bond_order": 0.68, "charge": -0.8, "hydrogen_bonds_accepted": 2, "angle_from_the_leaving_atom": 121}, {"atoms": "Ge2–O3", "group": "OH", "length_ang": 1.807, "bond_order": 0.71, "charge": -0.83, "hydrogen_bonds_accepted": 1, "angle_from_the_leaving_atom": 118}, {"atoms": "Ge2–O4", "group": "OH", "length_ang": 1.818, "bond_order": 0.71, "charge": -0.89, "hydrogen_bonds_accepted": 0, "angle_from_the_leaving_atom": 103}, {"atoms": "Ge2–O10", "group": "O(P)", "length_ang": 2.442, "bond_order": 0.18, "charge": -0.99, "hydrogen_bonds_accepted": 1, "angle_from_the_leaving_atom": 85}]}, {"point": "intermediate 2", "what": "an adduct", "molecules": "Ge₂H₉PSO₇ + 3 H₂O", "free_energy_at_25_C_kJ_per_mol": {"ωB97M-V": 33.6, "PBE0-D3(BJ)": 31.6, "r²SCAN-D4": 24.2, "LC-ωPBE-D3(BJ)": 35.7, "ωB97M-V in C-PCM": 23.3}, "energy_without_thermal_terms_by_ωB97M-V_kJ_per_mol": -42.5, "centre": "Ge2", "centre's_charge": 1.49, "centre's_neighbours": [{"atoms": "Ge2–S5", "group": "S(Ge), which leaves", "length_ang": 2.233, "bond_order": 0.92, "charge": -0.48, "hydrogen_bonds_accepted": 0}, {"atoms": "Ge2–O1", "group": "OH", "length_ang": 1.866, "bond_order": 0.62, "charge": -0.93, "hydrogen_bonds_accepted": 0, "angle_from_the_leaving_atom": 95}, {"atoms": "Ge2–O3", "group": "OH", "length_ang": 1.823, "bond_order": 0.68, "charge": -0.84, "hydrogen_bonds_accepted": 1, "angle_from_the_leaving_atom": 120}, {"atoms": "Ge2–O4", "group": "OH", "length_ang": 1.819, "bond_order": 0.69, "charge": -0.83, "hydrogen_bonds_accepted": 1, "angle_from_the_leaving_atom": 121}, {"atoms": "Ge2–O7", "group": "O(P)", "length_ang": 2.042, "bond_order": 0.37, "charge": -0.96, "hydrogen_bonds_accepted": 0, "angle_from_the_leaving_atom": 91}]}, {"point": "saddle 4", "what": "Between the two ends of its descents, Ge2–S5 breaks.", "unstable_mode_per_cm": "95i", "that_mode_mostly_changes": ["Ge2–S5"], "free_energy_at_25_C_kJ_per_mol": {"ωB97M-V": 87.5, "PBE0-D3(BJ)": 73.7, "r²SCAN-D4": 71.3, "LC-ωPBE-D3(BJ)": 85.3, "ωB97M-V in C-PCM": 77.5}, "energy_without_thermal_terms_by_ωB97M-V_kJ_per_mol": 16.7, "centre": "Ge2", "centre's_charge": 1.74, "centre's_neighbours": [{"atoms": "Ge2–S5", "group": "S(Ge), which leaves", "length_ang": 3.076, "bond_order": 0.2, "charge": -0.76, "hydrogen_bonds_accepted": 1}, {"atoms": "Ge2–O1", "group": "OH", "length_ang": 1.768, "bond_order": 0.81, "charge": -0.84, "hydrogen_bonds_accepted": 0, "angle_from_the_leaving_atom": 77}, {"atoms": "Ge2–O3", "group": "OH", "length_ang": 1.781, "bond_order": 0.75, "charge": -0.81, "hydrogen_bonds_accepted": 1, "angle_from_the_leaving_atom": 78}, {"atoms": "Ge2–O4", "group": "OH", "length_ang": 1.788, "bond_order": 0.73, "charge": -0.83, "hydrogen_bonds_accepted": 1, "angle_from_the_leaving_atom": 179}, {"atoms": "Ge2–O11", "group": "O(P)", "length_ang": 1.804, "bond_order": 0.64, "charge": -0.93, "hydrogen_bonds_accepted": 0, "angle_from_the_leaving_atom": 85}], "other_imaginary_modes_counted_as_real_per_cm": ["9i"]}, "the products' complex"], "barrier_at_25_C_kJ_per_mol": {"ωB97M-V": 87.5, "PBE0-D3(BJ)": 73.7, "r²SCAN-D4": 71.3, "LC-ωPBE-D3(BJ)": 85.3, "ωB97M-V in C-PCM": 77.5}}, "a_third_path": {"mechanism": "associative: the centre takes a new group, and the bond breaks afterwards", "points": ["the reactants' complex", "saddle 1", "intermediate 1", {"point": "saddle 5", "what": "Between the two ends of its descents, H28 moves from O14 to S5 and H29 moves from O9 to O14.", "unstable_mode_per_cm": "336i", "that_mode_mostly_changes": ["O14–H28", "S5–H28"], "free_energy_at_25_C_kJ_per_mol": {"ωB97M-V": 100.8, "PBE0-D3(BJ)": 91.9, "r²SCAN-D4": 79.8, "LC-ωPBE-D3(BJ)": 95.9, "ωB97M-V in C-PCM": 106.0}, "energy_without_thermal_terms_by_ωB97M-V_kJ_per_mol": 32.4, "centre": "Ge2", "centre's_charge": 1.6, "centre's_neighbours": [{"atoms": "Ge2–S5", "group": "SH(Ge), which leaves", "length_ang": 2.408, "bond_order": 0.61, "charge": -0.27, "hydrogen_bonds_accepted": 0}, {"atoms": "Ge2–O1", "group": "OH₂", "length_ang": 2.003, "bond_order": 0.43, "charge": -0.7, "hydrogen_bonds_accepted": 0, "angle_from_the_leaving_atom": 177}, {"atoms": "Ge2–O3", "group": "OH", "length_ang": 1.788, "bond_order": 0.77, "charge": -0.86, "hydrogen_bonds_accepted": 0, "angle_from_the_leaving_atom": 87}, {"atoms": "Ge2–O4", "group": "OH", "length_ang": 1.785, "bond_order": 0.78, "charge": -0.86, "hydrogen_bonds_accepted": 0, "angle_from_the_leaving_atom": 90}, {"atoms": "Ge2–O11", "group": "O(P)", "length_ang": 1.81, "bond_order": 0.64, "charge": -0.95, "hydrogen_bonds_accepted": 0, "angle_from_the_leaving_atom": 92}], "other_changing_bonds": [{"atoms": "S5–H28", "length_ang": 1.489, "bond_order": 0.69}, {"atoms": "O14–H28", "length_ang": 1.44, "bond_order": 0.24}]}, {"point": "intermediate 3", "what": "an adduct", "molecules": "Ge₂H₉PSO₇ + 3 H₂O", "free_energy_at_25_C_kJ_per_mol": {"ωB97M-V": 90.5, "PBE0-D3(BJ)": 89.1, "r²SCAN-D4": 78.8, "LC-ωPBE-D3(BJ)": 88.2, "ωB97M-V in C-PCM": 98.5}, "energy_without_thermal_terms_by_ωB97M-V_kJ_per_mol": 23.5, "centre": "Ge2", "centre's_charge": 1.62, "centre's_neighbours": [{"atoms": "Ge2–S5", "group": "SH(Ge), which leaves", "length_ang": 2.474, "bond_order": 0.53, "charge": -0.19, "hydrogen_bonds_accepted": 0}, {"atoms": "Ge2–O1", "group": "OH₂", "length_ang": 1.964, "bond_order": 0.47, "charge": -0.7, "hydrogen_bonds_accepted": 0, "angle_from_the_leaving_atom": 176}, {"atoms": "Ge2–O3", "group": "OH", "length_ang": 1.785, "bond_order": 0.77, "charge": -0.85, "hydrogen_bonds_accepted": 0, "angle_from_the_leaving_atom": 84}, {"atoms": "Ge2–O4", "group": "OH", "length_ang": 1.779, "bond_order": 0.78, "charge": -0.86, "hydrogen_bonds_accepted": 0, "angle_from_the_leaving_atom": 89}, {"atoms": "Ge2–O11", "group": "O(P)", "length_ang": 1.805, "bond_order": 0.66, "charge": -0.95, "hydrogen_bonds_accepted": 0, "angle_from_the_leaving_atom": 90}]}, {"point": "saddle 6", "what": "Between the two ends of its descents, Ge2–S5 breaks and H15 moves from O1 to O12.", "unstable_mode_per_cm": "59i", "that_mode_mostly_changes": ["Ge2–S5"], "free_energy_at_25_C_kJ_per_mol": {"ωB97M-V": 92.7, "PBE0-D3(BJ)": 93.2, "r²SCAN-D4": 83.7, "LC-ωPBE-D3(BJ)": 93.7, "ωB97M-V in C-PCM": 97.3}, "energy_without_thermal_terms_by_ωB97M-V_kJ_per_mol": 24.3, "centre": "Ge2", "centre's_charge": 1.75, "centre's_neighbours": [{"atoms": "Ge2–S5", "group": "SH(Ge), which leaves", "length_ang": 3.008, "bond_order": 0.18, "charge": -0.29, "hydrogen_bonds_accepted": 0}, {"atoms": "Ge2–O1", "group": "OH₂", "length_ang": 1.886, "bond_order": 0.55, "charge": -0.7, "hydrogen_bonds_accepted": 0, "angle_from_the_leaving_atom": 178}, {"atoms": "Ge2–O3", "group": "OH", "length_ang": 1.759, "bond_order": 0.83, "charge": -0.84, "hydrogen_bonds_accepted": 0, "angle_from_the_leaving_atom": 77}, {"atoms": "Ge2–O4", "group": "OH", "length_ang": 1.748, "bond_order": 0.85, "charge": -0.86, "hydrogen_bonds_accepted": 0, "angle_from_the_leaving_atom": 80}, {"atoms": "Ge2–O11", "group": "O(P)", "length_ang": 1.779, "bond_order": 0.7, "charge": -0.93, "hydrogen_bonds_accepted": 0, "angle_from_the_leaving_atom": 82}], "other_changing_bonds": [{"atoms": "O1–H15", "length_ang": 1.049, "bond_order": 0.61}, {"atoms": "O12–H15", "length_ang": 1.495, "bond_order": 0.21}]}, "the products' complex"], "barrier_at_25_C_kJ_per_mol": {"ωB97M-V": 100.8, "PBE0-D3(BJ)": 93.2, "r²SCAN-D4": 83.7, "LC-ωPBE-D3(BJ)": 95.9, "ωB97M-V in C-PCM": 106.0}}, "net_reaction": {"about": "That bond's reaction with the neutral reagent, between separate molecules in the continuum with no explicit water, each at 1 mol/L but for water, which is pure. Against eight measured equilibria, ωB97M-V's net reactions are 28 kJ/mol (109%) too favourable for the four in which HF replaces a borate's OH, and 6 (47%) off on average for the rest.", "smiles": "O=P(O)(O)O + [OH][Ge]([OH])([OH])[S][GeH3] >> O=P(O)(O)[O][Ge]([OH])([OH])[OH] + [SH][GeH3]", "free_energy_at_25_C_kJ_per_mol": {"ωB97M-V": 8.1, "PBE0-D3(BJ)": 14.5, "r²SCAN-D4": 9.9, "LC-ωPBE-D3(BJ)": 9.2, "CCSD(T)": 9.7, "ωB97M-V in C-PCM": 5.9}, "energy_without_thermal_terms_by_ωB97M-V_kJ_per_mol": 11.7}, "starts_in_the_search": 9209, "series": ["Ge(OH)₃ bound to a bridge or a halogen, in which what changes is the group that leaves", "Ge(OH)₃–SGeH₃ with each etchant"], "structures_ang": {"the separate cluster": ["O -0.268 1.751 0.794", "Ge 0.867 0.628 -0.005", "O 1.536 -0.147 1.457", "O 2.142 1.496 -0.912", "S -0.013 -0.709 -1.515", "Ge -1.829 -1.496 -0.367", "H -0.791 2.261 0.155", "H 2.178 -0.843 1.243", "H 2.699 2.042 -0.332", "H -1.344 -2.040 0.982", "H -2.348 -2.597 -1.298", "H -2.829 -0.345 -0.203"], "the reactants' complex": ["O -1.324 0.262 1.576", "Ge 0.424 0.627 1.478", "O 0.631 2.202 2.282", "O 0.901 0.925 -0.218", "S 1.648 -1.022 2.289", "Ge 3.414 -0.998 0.818", "O -1.668 -1.751 -0.368", "P -1.427 -1.337 -1.880", "O -2.408 -0.141 -2.100", "O -1.653 -2.419 -2.863", "O 0.062 -0.826 -1.979", "O -0.149 3.241 -1.147", "O -2.467 1.836 -0.479", "O 0.024 -3.435 0.623", "H -1.716 2.423 -0.722", "H 0.435 2.175 3.233", "H 0.367 -0.154 -1.291", "H 3.971 0.428 0.778", "H 4.374 -1.996 1.477", "H 2.897 -1.482 -0.539", "H -1.033 -2.459 -0.003", "H -2.401 0.651 -1.439", "H -1.544 -0.508 1.004", "H 0.081 4.057 -0.675", "H -0.004 3.436 -2.087", "H 0.577 1.804 -0.555", "H -2.186 1.422 0.365", "H -0.378 -4.099 1.207", "H 0.551 -2.860 1.214"], "saddle 1": ["O 1.224 0.494 -0.063", "Ge -0.222 1.538 -0.027", "O -1.671 0.877 -0.841", "O 0.340 2.645 -1.392", "S -0.477 2.934 1.664", "Ge -0.121 1.688 3.541", "O -1.201 -2.847 0.847", "P -0.526 -1.685 1.690", "O 0.965 -1.636 1.465", "O -0.874 -2.259 3.151", "O -1.218 -0.362 1.469", "O -0.911 -2.566 -1.757", "O 0.790 1.417 -3.531", "O 1.183 -0.811 -2.400", "H 1.304 -0.399 -1.498", "H -2.017 0.194 -0.234", "H -0.255 3.396 -1.556", "H -1.433 1.039 3.990", "H 1.002 0.684 3.280", "H 0.316 2.784 4.530", "H 0.610 1.993 -2.666", "H 1.187 -0.277 0.581", "H -0.635 -1.645 3.866", "H -0.741 -3.414 -2.196", "H -1.068 -2.747 -0.148", "H 0.989 0.456 -3.179", "H 1.598 1.754 -3.960", "H -0.157 -1.986 -2.015", "H 2.018 -1.259 -2.611"], "intermediate 1": ["O 1.622 2.271 -1.416", "Ge 1.659 1.080 -0.085", "O 3.550 2.173 0.364", "O 1.194 1.687 1.527", "S 2.961 -0.704 -0.242", "Ge 1.704 -2.105 -1.524", "O -0.001 0.206 -0.465", "P -1.230 0.664 -1.312", "O -1.892 -0.624 -1.912", "O -0.878 1.614 -2.402", "O -2.267 1.278 -0.293", "O -0.879 -1.569 1.593", "O -1.456 1.015 2.179", "O -2.798 -2.336 -0.197", "H -1.976 1.325 2.937", "H 3.448 3.120 0.168", "H 0.264 1.457 1.755", "H 0.560 -2.701 -0.699", "H 1.211 -1.345 -2.760", "H 2.743 -3.177 -1.895", "H -3.678 -2.096 0.133", "H -2.281 -1.291 -1.244", "H 0.786 2.165 -1.928", "H 3.818 2.133 1.298", "H -0.266 -2.182 2.027", "H -0.365 -1.131 0.883", "H -2.013 1.210 0.683", "H -1.360 0.038 2.268", "H -2.180 -2.176 0.558"], "saddle 2": ["O 3.025 0.038 0.999", "Ge 1.838 -0.282 -0.312", "O 1.918 -2.044 -0.369", "O 2.368 0.777 -1.616", "S 0.148 -0.939 -2.955", "Ge -1.351 0.678 -2.790", "O -2.093 0.555 1.106", "P -0.759 -0.168 1.450", "O -0.267 0.141 2.835", "O -1.025 -1.691 1.317", "O 0.258 0.292 0.348", "O -2.012 2.986 0.293", "O 2.115 -0.121 3.394", "O -1.579 -2.675 -0.950", "H 3.511 0.871 0.875", "H 1.294 -2.380 -1.037", "H 1.821 0.521 -2.398", "H -2.543 0.265 -1.897", "H -1.911 1.045 -4.187", "H -0.732 1.968 -2.192", "H -2.038 1.535 0.813", "H 1.060 -0.032 3.194", "H -1.281 -2.067 0.383", "H -1.461 3.561 0.849", "H -1.567 2.972 -0.573", "H 2.558 -0.081 2.472", "H 2.287 -1.005 3.767", "H -1.069 -2.157 -1.633", "H -2.514 -2.562 -1.187"], "the products' complex": ["O 0.975 0.489 -2.735", "Ge 0.257 -0.760 -1.696", "O -1.274 -1.151 -2.464", "O 1.271 -2.173 -1.466", "S -3.268 -1.550 0.128", "Ge -3.473 0.721 0.194", "O 0.156 0.607 2.297", "P 0.640 0.952 0.853", "O 2.111 0.843 0.641", "O 0.044 2.378 0.630", "O -0.149 -0.030 -0.101", "O 1.095 -1.688 3.031", "O 0.027 2.991 -1.876", "O 2.730 -1.799 0.791", "H 1.948 0.487 -2.706", "H -1.971 -1.368 -1.805", "H 1.849 -2.102 -0.657", "H -4.982 0.956 0.040", "H -2.690 1.334 -0.973", "H -2.949 1.190 1.555", "H 0.518 -0.283 2.650", "H 2.707 -0.810 0.737", "H 0.018 2.672 -0.351", "H 1.608 -1.658 3.853", "H 1.753 -1.866 2.316", "H 0.360 2.161 -2.290", "H -0.882 3.089 -2.202", "H -2.097 -1.578 0.798", "H 3.666 -2.052 0.807"], "saddle 3": ["O -1.155 0.003 1.836", "Ge -0.337 -1.543 1.336", "O -1.312 -2.499 0.152", "O -0.708 -2.396 2.897", "S 1.859 -1.657 1.212", "Ge 2.285 -1.956 -1.012", "O -2.169 -1.013 -1.876", "P -1.392 0.301 -1.424", "O -2.329 1.039 -0.358", "O -0.144 -0.154 -0.664", "O -1.210 1.193 -2.604", "O 0.427 2.246 2.110", "O 1.450 1.782 -0.188", "O 0.459 3.266 -2.034", "H -1.643 -0.143 2.665", "H -1.858 -3.151 0.624", "H -0.301 -3.275 2.946", "H 1.128 -2.729 -1.647", "H 2.546 -0.598 -1.670", "H 3.572 -2.798 -0.958", "H -2.009 -1.730 -1.201", "H -2.084 0.757 0.562", "H 0.880 0.949 -0.392", "H -0.144 1.440 2.111", "H 1.043 2.129 2.851", "H 1.119 2.074 0.739", "H 1.137 2.467 -0.886", "H 1.065 3.427 -2.774", "H -0.174 2.569 -2.352"], "intermediate 2": ["O 1.806 -0.319 3.135", "Ge 0.914 0.097 1.550", "O 2.184 -0.611 0.450", "O -0.472 -0.972 2.047", "S 0.859 2.295 1.937", "Ge 0.019 3.298 0.089", "O -0.173 0.342 -0.161", "P -0.364 -0.236 -1.544", "O -1.784 0.105 -2.089", "O -0.167 -1.791 -1.552", "O 0.598 0.342 -2.606", "O -3.593 -1.199 -0.811", "O -1.616 -2.711 0.393", "O 2.881 0.864 -1.670", "H -0.697 -2.274 -0.830", "H 2.752 0.362 -0.820", "H -1.205 -2.143 1.103", "H -1.459 2.939 -0.105", "H 0.167 4.787 0.461", "H 0.871 2.965 -1.140", "H 1.554 0.598 -2.267", "H -2.550 -0.368 -1.592", "H 2.620 0.195 3.244", "H 2.913 -0.960 0.989", "H -3.031 -1.820 -0.289", "H -4.058 -0.657 -0.155", "H -1.584 -3.629 0.702", "H -0.305 -1.300 2.946", "H 2.919 1.800 -1.414"], "saddle 4": ["O 1.582 1.038 -2.374", "Ge 1.168 0.357 -0.797", "O 1.715 -1.266 -0.308", "O 2.082 1.419 0.314", "S -0.375 -1.434 -2.765", "Ge -1.730 -0.031 -3.826", "O -2.951 1.010 -0.185", "P -1.765 0.140 0.397", "O -1.877 0.161 1.876", "O -1.859 -1.311 -0.173", "O -0.467 0.796 -0.172", "O 1.454 -2.118 2.297", "O 0.150 -0.222 3.407", "O 1.629 1.798 2.949", "H 1.207 0.449 -3.058", "H 1.391 -1.957 -0.912", "H 3.023 1.487 0.087", "H -1.011 0.596 -5.041", "H -2.179 1.124 -2.898", "H -2.991 -0.776 -4.315", "H -2.954 1.103 -1.158", "H 0.741 0.617 3.269", "H -1.423 -1.440 -1.102", "H 0.953 -2.949 2.280", "H 1.547 -1.847 1.352", "H 0.664 -1.012 2.989", "H -0.675 -0.082 2.828", "H 1.796 1.715 1.975", "H 1.156 2.637 3.064"], "saddle 5": ["O 0.791 0.838 -2.131", "Ge -0.379 -0.553 -1.291", "O 0.865 -1.802 -1.592", "O -1.698 -0.103 -2.405", "S -1.757 -2.310 -0.390", "Ge -3.155 -1.148 1.022", "O -0.295 1.281 2.569", "P 0.647 0.712 1.400", "O 1.359 -0.537 1.834", "O 1.507 1.873 0.977", "O -0.416 0.370 0.266", "O 3.151 1.038 -1.038", "O 0.279 3.178 -1.092", "O 0.239 -2.891 1.669", "H 1.752 0.811 -1.807", "H 1.612 -1.482 -2.124", "H -1.427 0.603 -3.014", "H -4.371 -2.069 1.179", "H -3.492 0.166 0.317", "H -2.382 -0.973 2.331", "H -0.903 0.620 2.943", "H -0.202 -3.081 2.513", "H 0.744 2.867 -0.274", "H 3.586 0.209 -0.788", "H 2.708 1.361 -0.213", "H 0.503 1.774 -1.871", "H 0.825 3.897 -1.445", "H -0.773 -2.660 0.671", "H 0.683 -1.991 1.785"], "intermediate 3": ["O 0.947 0.838 -2.013", "Ge -0.365 -0.403 -1.243", "O 0.730 -1.797 -1.456", "O -1.628 0.028 -2.419", "S -1.899 -2.106 -0.310", "Ge -3.372 -0.860 0.971", "O -0.283 0.850 2.757", "P 0.566 0.944 1.399", "O 1.661 -0.094 1.396", "O 0.949 2.383 1.246", "O -0.509 0.550 0.283", "O 3.203 0.359 -0.816", "O 0.572 3.271 -1.259", "O 0.384 -2.504 1.915", "H 1.884 0.676 -1.646", "H 1.588 -1.560 -1.844", "H -1.316 0.705 -3.043", "H -4.631 -1.732 1.017", "H -3.574 0.444 0.202", "H -2.702 -0.701 2.334", "H -0.564 -0.053 2.985", "H 0.940 -1.713 1.714", "H 0.671 3.053 -0.292", "H 2.768 0.109 0.040", "H 3.659 -0.439 -1.124", "H 0.744 1.821 -1.803", "H -0.338 3.588 -1.364", "H -1.013 -2.393 0.709", "H 0.927 -3.267 1.662"], "saddle 6": ["O 0.685 1.288 -1.846", "Ge -0.579 -0.016 -1.336", "O -2.029 0.602 -2.116", "O 0.160 -1.447 -2.015", "S -2.662 -2.063 -0.618", "Ge -3.510 -1.248 1.339", "O -0.381 0.500 2.884", "P 0.496 0.168 1.586", "O 0.976 -1.240 1.735", "O 1.523 1.248 1.362", "O -0.611 0.256 0.422", "O 2.935 0.579 -0.940", "O 2.252 -2.070 -0.477", "O 0.599 3.234 -0.212", "H 1.654 0.966 -1.606", "H -1.838 1.420 -2.607", "H 0.952 -1.752 -1.484", "H -4.847 -1.962 1.595", "H -3.713 0.251 1.098", "H -2.485 -1.550 2.433", "H -0.641 1.434 2.961", "H 1.265 3.922 -0.371", "H 1.843 -1.889 0.412", "H 2.902 -0.403 -0.883", "H 2.646 0.865 -0.040", "H 0.595 2.162 -1.296", "H 2.653 -2.951 -0.437", "H -1.823 -2.940 -0.029", "H 0.982 2.638 0.486"]}, "run_times": ["search by a learned potential (OrbMol-v2) plus a model of solvation (29 atoms): 820 s on 32 vCPUs (AMD EPYC).", "convergence of saddles, with the descents to their ends, by B3LYP-D4 in C-PCM water, in PySCF, 6 runs (29 atoms): 639 to 1,506 s each on 16 vCPUs (AMD EPYC, Intel Xeon).", "relaxation of the lowest candidates by B3LYP-D4 in C-PCM water, in PySCF, 7 runs (29 atoms): 70 to 926 s each on 16 vCPUs (AMD EPYC).", "vibrations by B3LYP-D4 in C-PCM water, in PySCF, 12 runs (29 atoms): 971 to 1,527 s each on 32 vCPUs (AMD EPYC, Intel Xeon).", "def2-TZVPD single points in PySCF, in four functionals in SMD water, and in ωB97M-V also in C-PCM and a vacuum, 12 runs (29 atoms): 833 to 1,181 s each on 8 vCPUs (AMD EPYC, Intel Xeon).", "search by a learned potential (OrbMol-v2) plus a model of solvation, 4 runs (12 to 17 atoms): 49 to 428 s each on 16 vCPUs (AMD EPYC, Intel Xeon).", "relaxation of the lowest candidates by B3LYP-D4 in C-PCM water, in PySCF, 5 runs (6 to 17 atoms): 19 to 276 s each on 4 vCPUs (AMD EPYC, Intel Xeon).", "vibrations by B3LYP-D4 in C-PCM water, in PySCF, 4 runs (12 to 17 atoms): 142 to 235 s each on 16 vCPUs (AMD EPYC, Intel Xeon).", "def2-TZVPD single points in PySCF, in four functionals in SMD water, and in ωB97M-V also in C-PCM and a vacuum, 6 runs (6 to 17 atoms): 37 to 298 s each on 4 vCPUs (AMD EPYC, Intel Xeon).", "search by a learned potential (OrbMol-v2) plus a model of solvation, 2 runs (6 to 8 atoms): 26 to 161 s each on 4 vCPUs (AMD EPYC).", "vibrations by B3LYP-D4 in C-PCM water, in PySCF, 2 runs (6 to 8 atoms): 30 to 79 s each on 4 vCPUs (AMD EPYC).", "relaxation of the lowest candidates by B3LYP-D4 in C-PCM water, in PySCF (14 atoms): 247 s on 8 vCPUs (Intel Xeon)."]}